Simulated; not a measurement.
{"formula": "TiW7", "space_group": "Im-3m", "property": "electric field gradients and quadrupole couplings", "method": {"name": "r²SCAN", "program": "dft", "known_error": "In our tests on 74 crystals, 83 quadrupole couplings of various elements lay typically 10% from the measured ones, and within 25% four times in five, though small ones can be far off."}, "notes": ["The gradients are for atoms at rest. Vzz is the tensor's principal value of largest size. A site's number counts its element's sites in the structure's order.", "Spin–orbit coupling is left out, which can move the gradients at and beside W. In our tests it moved some heavy elements' by next to nothing, and Bi's in Bi₂Se₃ by over half.", "We haven't compared a gradient at W1 and W2 with measurement, so the known error doesn't cover it."], "values": {"sites": {"Ti": {"Vzz_1e21_V_per_m2": 0.0}, "W1": {"Vzz_1e21_V_per_m2": -4.72, "asymmetry": 0.0, "Vzz_axis": "along ⟨100⟩"}, "W2": {"Vzz_1e21_V_per_m2": 10.4, "asymmetry": 0.0, "Vzz_axis": "along ⟨111⟩ (towards a neighbouring Ti)"}}}, "structure": {"cell": {"a": 6.325}, "sites": [["Ti", "2a", 0, 0, 0], ["W", "6b", 0, 0.5, 0.5], ["W", "8c", 0.25, 0.25, 0.25]], "relaxed_in": "r²SCAN", "starting_structure": "an ordered model of a disordered alloy, made by putting other elements into a structure from the Materials Project or the Crystallography Open Database and relaxing it with the learned potential PET-OMat"}, "ground_state": {"method": "r²SCAN", "program": "dft", "energy_above_hull_meV_per_atom": 7, "magnetic_order": "none"}, "notes_on_the_results": {"notes": ["At W1, a coarser mesh of k-points changes the gradient by 8%.", "By Löwdin's projections, W1's d orbitals hold 5.02 electrons, and dxy + dx²−y² − (dxz + dyz)/2 − dz² is −0.01, with z along the axis of Vzz; W2's d orbitals hold 5.06 electrons, and dxy + dx²−y² − (dxz + dyz)/2 − dz² is −0.10, with z along the axis of Vzz. These counts move charge from anions to cations, so they compare only between sites with like neighbours, and to about 0.03 electron. A positive imbalance makes Vzz more positive, but uneven p orbitals, which aren't counted, often outweigh it.", "The remaining notes are on the crystal's structure and ground state.", "The crystal lies 7 meV per atom above another structure of this formula, one from OQMD in space group P4/mmm."]}, "run_times": {"this_property": ["r²SCAN single point with electric field gradients, 2 runs (8 atoms): 11 s (12×12×12 k-mesh) and 17 s (15×15×15 k-mesh) on 4 vCPUs (AMD EPYC).", "r²SCAN single point (8 atoms, 9×9×9 k-mesh): 7 s on 4 vCPUs (AMD EPYC).", "Together these used 2.3 vCPU-minutes."]}}